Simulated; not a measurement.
{"fragment": "SiBr", "formula": "SiBr", "face": "Mo(110)", "about": "Part of a network of reactions for the thermal atomic layer deposition of Mo on itself. The slab was cut from the crystal at rev-vdW-DF2's lattice (a = 3.149 Å), and is 6.7 Å thick, with its lowest 50% of atoms held. In rev-vdW-DF2's tests of this slab with Cl, CO and an adatom, a finer k-mesh than the energies' moved an energy of adsorption by up to 0.03 eV (1.5%), a wider cell (where the site was the same) by 0.02 eV (0.8%), and more held layers by 0.02 eV (0.9%), where the percentages are of those energies' mean size. ", "method": "Plane-wave PAW DFT. rev-vdW-DF2 made the structures and vibrations, from starts that learned potentials proposed, and r²SCAN+rVV10, optB88-vdW and RPBE are single points on those structures. optB88-vdW is close kin to rev-vdW-DF2, so their agreement shows little, and RPBE has no dispersion, so it binds large fragments too weakly. A star marks what is adsorbed. Each fragment is alone in its cell on a clean face, where a film that grows is crowded and rough. Energies are electronic, with no zero-point energy unless they say so. The slab is Mo64, with its lowest 32 atoms held, in a cell of 1.12 nm² by 25 Å, with a dipole correction. Its k-mesh is 2×2 shifted for structures and 3×3 for energies, which are extrapolated from a Gaussian smearing of 0.2 eV. Each energy had a search for lower electronic states. rev-vdW-DF2's also tested for a magnet, and the other methods have spin only where it found one. Free molecules and solids were relaxed in rev-vdW-DF2 too, in cells and meshes of their own, and each method has one cutoff for them and the slab. Atoms count as bonded within 1.22 times the sum of their covalent radii plus 0.1 Å, and hollows of different stacking aren't told apart. Wavenumbers are with the slab held still, so by the reduced mass the stretch of a bond to one of its atoms is too low, by up to about half where that atom is much the lighter.", "search": "The learned potential PET-MAD relaxed 40 starts, which were made by docking it at random sites. It then tried 16 changes to the lowest. Another learned potential relaxed 48 more starts. DFT relaxed 1 of the proposed structures.", "known_errors": ["Against 9 binding energies of H, O and small molecules on Ru, Rh and Ir, derived from measurements, the mean absolute error was 0.33 eV (29% of the mean size) in rev-vdW-DF2, 0.49 (43%) in r²SCAN+rVV10, 0.33 (29%) in optB88-vdW and 0.29 (25%) in RPBE. In rev-vdW-DF2, all of them were too strong. RPBE's error is mostly that of NH₃ and two alkanes, which it binds too weakly or not at all. In rev-vdW-DF2, 7 differences between them of over 0.2 eV (0.61 on average) were 25% off, and 100% had the right sign. So rev-vdW-DF2 missed our pass mark (0.2 eV and 25%, with differences under 50% off and 85% right in sign). Trends between faces are barely tested. No measured case had a halogen, a precursor or a large ligand, or was on Mo or a compound.", "A random 75 early fragments were searched again, about three times as hard and from another seed. In rev-vdW-DF2 that found a state over 0.1 eV lower (3% of a mean formation energy) in 6 of them, by at most 0.8 eV. The larger ones among them had had about 50 to 65 starts on PET-MAD, where later ones have 112."], "first_starts_that_became_something_else_on_PET-MAD": {"Br* + Si*": 31}, "formation_energy_eV": {"reaction": "SiH4(g) + HBr(g) → SiBr* + 2.5 H2(g)", "rev-vdW-DF2": -2.5, "r²SCAN+rVV10": -2.65, "optB88-vdW": -2.44, "RPBE": -2.08, "range": "0.57 eV, 24% of their mean size (0.21 eV without RPBE)", "signs": "agree"}, "in_rev-vdW-DF2": {"bonded": "Si to 4 Mo", "bonds_to_the_slab_Å": {"Si1–Mo(s)": [2.45, 2.46, 2.79, 2.79]}, "own_bonds_Å": {"Si1–Br2": 2.24}, "bader_charge_e": -0.37, "bader_charges_e": {"Si1": 0.26, "Br2": -0.64}, "work_function_eV": {"clean": 4.84, "with_it": 5.12}, "d_band_centre_of_the_bonded_atoms_when_clean_eV": -0.21, "largest_move_of_a_slab_atom_Å": 0.1, "wavenumbers_cm-1": "29 34 140 149 242 489", "structure_Å": "Si1 0.00 0.00 1.81; Br2 0.00 0.00 4.05; Mo(s) -0.95 -1.35 -0.01; Mo(s) -1.79 1.27 0.09; Mo(s) 1.80 -1.27 0.09; Mo(s) 0.95 1.35 -0.01"}, "run_times": ["a search for a fragment's poses with the learned potential PET-MAD (66 atoms): 83 s on 16 vCPUs (AMD EPYC).", "relaxations with a learned potential, and not DFT (66 atoms): 6 s on one shared H100.", "rev-vdW-DF2 relaxation of a slab, 2 runs (64 to 66 atoms): 29 to 43 s each on 16 vCPUs (AMD EPYC).", "rev-vdW-DF2 single point on a slab, with a search for lower electronic states, 3 runs (64 to 66 atoms): 20 to 785 s each on 16 vCPUs (AMD EPYC, Intel Xeon).", "r²SCAN+rVV10 single point on a slab, with a search for lower electronic states, 2 runs (64 to 66 atoms): 138 to 166 s each on 16 vCPUs (AMD EPYC).", "optB88-vdW single point on a slab, with a search for lower electronic states, 2 runs (64 to 66 atoms): 41 to 51 s each on 16 vCPUs (AMD EPYC).", "RPBE single point on a slab, with a search for lower electronic states, 2 runs (64 to 66 atoms): 41 to 45 s each on 16 vCPUs (AMD EPYC).", "rev-vdW-DF2 force constants of an adsorbate by finite differences in the DFT code (66 atoms): 145 s on 16 vCPUs (AMD EPYC)."]}